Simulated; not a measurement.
{"formula": "ScRh3", "space_group": "Pm-3m", "property": "relaxed structure and ground state", "method": {"name": "BLYP", "program": "dft", "in_general": "The crystal is relaxed with density functional theory in a plane-wave PAW code, using BLYP, a GGA functional, with spin. DFT starts from a learned potential's guess (PET-MAD or PET-OMat) where that lies near the starting structure, and from the starting structure too where the guess goes far. A few collinear magnetic orders are tried wherever a moment survives, and the relaxation keeps the starting symmetry unless such an order lowers it. All this is at 0 K, for perfectly ordered crystals, without zero-point energy, spin–orbit coupling, a Hubbard U or long-range dispersion forces."}, "values": {"volume_Å3_per_atom": 15.86, "density_g_per_cm3": 9.25, "formation_energy_eV_per_atom": -0.68, "band_gap_eV": 0.0, "magnetic_order": "none"}, "structure": {"cell": {"a": 3.989}, "sites": [["Sc", "1a", 0, 0, 0], ["Rh", "3c", 0, 0.5, 0.5]], "relaxed_in": "BLYP", "starting_structure": "a measured one from the Crystallography Open Database", "before_relaxation": {"space_group": "Pm-3m", "cell": {"a": 3.9}, "sites": [["Sc", "1a", 0, 0, 0], ["Rh", "3c", 0, 0.5, 0.5]]}}, "measured": ["Measured at an unlisted temperature: a = 3.900 Å (Dwight et al., Acta Crystallographica 14, 75, 1961; COD 2310176). The relaxed volume is 7.0% larger."], "notes_on_the_results": {"notes": ["Relaxed ScRh₃: space group Pm-3m, 4 atoms in the primitive cell, 15.86 Å³ per atom, 9.25 g/cm³", "Neighbours: Sc has 12 Rh at 2.82 Å [cuboctahedron]. Rh has 4 Sc at 2.82 Å and 8 Rh at 2.82 Å [cuboctahedron]. The shortest Sc–Sc distance is 3.99 Å.", "Formation energy: −0.680 eV per atom, from hcp Sc (space group P6_3/mmc) and fcc Rh (space group Fm-3m).", "Magnetism: no moments. No lower state came from starting with parallel or opposed spins.", "Band gap (BLYP): none, so it is a metal. The density of states at the Fermi level, averaged over about 0.1 eV, is 0.99 per eV per atom."]}, "run_times": {"this_calculation": ["BLYP single point, 16 runs: from 5 s (4 atoms, 686 k-points, light settings) to 28 s (8 atoms, 7×7×7 k-mesh, spin-polarised, light settings) on 4 vCPUs (Intel Xeon), summing to 3.3 min.", "BLYP relaxation, 2 runs (4 atoms): 10 s (686 k-points, 5 steps) and 14 s (3,456 k-points, 4 steps) on 4 vCPUs (Intel Xeon).", "BLYP single point with band energies (4 atoms, 686 k-points, bands at 140 k-points): 9 s on 4 vCPUs (Intel Xeon).", "Together these used 15 vCPU-minutes."]}}